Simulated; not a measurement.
{"formula": "C18H12Lu2O14", "space_group": "P-1", "property": "surface energy and band edges", "of": {"face": "(0 1 0)", "terminations": ["H, with half a plane of H at 0.53 Å, O (out of C2O) at 0.79 Å and Lu at 2.70 Å beneath it as cut", "H, with O at 0.13 Å, H at 0.35 Å, 2 H at 0.52 Å, C2O at 0.76 Å, CO at 0.89 Å, C at 1.08 Å, C at 1.22 Å, CO at 1.41 Å, 2 C (out of C2O) at 1.56 Å, half a plane of H at 1.79 Å, H at 1.95 Å, O at 2.17 Å and Lu at 2.70 Å beneath it as cut"]}, "method": {"name": "r²SCAN+rVV10 on a slab", "program": "dft"}, "notes": ["The cut isn't flat, but goes round some atoms.", "The cut breaks 4.5 Lu–O (2.30 to 2.61 Å) bonds per nm², besides 4.5 H···O (1.70 to 1.71 Å) hydrogen bonds, for the two new faces together.", "The slab's two sides differ, so its energy and stress are their means, and any pair of numbers is in the order of the terminations.", "The slab is bare and stoichiometric. A learned potential (PET-OMat) chose its cut.", "The remaining notes are on the crystal's structure and ground state.", "The gap in r²SCAN+rVV10 is typically 20 to 30% too narrow, by our tests."], "caution": "Some of these results are doubtful; see the notes after them.", "structure": {"cell": {"a": 6.957, "b": 7.426, "c": 10.077, "alpha": 74.88, "beta": 71.67, "gamma": 87.99}, "sites": [["Lu", "2i", 0.1886, 0.2836, 0.4863], ["H", "2i", 0.228, 0.4101, 0.1489], ["H", "2i", 0.182, 0.8046, 0.0889], ["H", "2i", 0.3398, 0.3887, 0.8959], ["H", "2i", 0.276, 0.6606, 0.332], ["H", "2i", 0.4314, 0.8085, 0.8497], ["H", "2i", 0.4937, 0.5859, 0.333], ["C", "2i", 0.0639, 0.4905, 0.8565], ["C", "2i", 0.126, 0.4659, 0.7077], ["C", "2i", 0.1281, 0.4477, 0.0839], ["C", "2i", 0.1913, 0.4373, 0.9415], ["C", "2i", 0.212, 0.9886, 0.2794], ["C", "2i", 0.3222, 0.8888, 0.0496], ["C", "2i", 0.3602, 0.997, 0.1339], ["C", "2i", 0.4176, 0.9285, 0.5575], ["C", "2i", 0.4613, 0.8909, 0.9161], ["O", "2i", 0.0317, 0.5374, 0.6193], ["O", "2i", 0.1117, 0.8344, 0.3485], ["O", "2i", 0.198, 0.1291, 0.3273], ["O", "2i", 0.2471, 0.9887, 0.6062], ["O", "2i", 0.2672, 0.357, 0.6723], ["O", "2i", 0.3583, 0.5502, 0.3346], ["O", "2i", 0.4707, 0.7638, 0.5921]], "relaxed_in": "r²SCAN+rVV10", "starting_structure": "a measured one from the Crystallography Open Database", "slab": {"atoms": 138, "thickness_A": 21.5, "surface_cell": {"a": 6.96, "b": 10.29, "gamma": 68.4}}}, "values": {"mean_surface_energy_J_per_m2": null, "ionisation_energy_eV": null, "electron_affinity_eV": null}, "ground_state": {"method": "r²SCAN+rVV10", "program": "dft", "energy_above_hull_meV_per_atom": 130, "magnetic_order": "none"}, "notes_on_the_results": {"notes": ["As cut, the slab seems to have an electric field inside, from a polar cut or from charge that passes between its sides, and it wasn't relaxed. Another termination of this face needn't have one. Such a field tilts a slab's levels, and makes its energy depend on its thickness. So its figures are unreliable, and none is given as a value."], "on_the_method": {"known_error": "None applies, since it gives no value."}}, "run_times": {"this_property": ["The learned potential PET-OMat, first guess at the structure, which DFT may not use (46 atoms): 16 s on 4 vCPUs (Intel Xeon).", "The learned potential PET-OMat, screening and relaxations of candidate slabs, 8 runs: from 11 s (at most 128 atoms) to 30 min (at most 200 atoms, 8 faces) on 16 vCPUs (AMD EPYC), summing to 84 min.", "r²SCAN+rVV10 relaxation in a fixed cell, 2 runs (4 k-points, cell with vacuum): 1.7 min (138 atoms, 16 steps) and 2.1 min (230 atoms, 11 steps) on 16 vCPUs (AMD EPYC).", "r²SCAN+rVV10 single point, 20 runs: from 6 s (46 atoms, 24 k-points) to 20 min (230 atoms, 36 k-points, cell with vacuum) on 16 vCPUs, summing to 58 min.", "r²SCAN+rVV10 single point with band energies, 3 runs: from 6 s (46 atoms, 12 k-points, bands at 1 k-point) to 3.2 min (230 atoms, 6 k-points, bands at 14 k-points, cell with vacuum) on 16 vCPUs (AMD EPYC), summing to 3.4 min.", "HSE06 single point with band energies (46 atoms, 12 k-points, bands at 3 k-points): 63 s on 16 vCPUs (Intel Xeon).", "HSE06 single point (138 atoms, 4 k-points, cell with vacuum): 2.8 min on 16 vCPUs (AMD EPYC).", "Together these used 41 vCPU-hours.", "These runs were for 5 cuts of its faces together."]}}